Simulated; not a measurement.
{"conductor": "Al3Ti (D022)", "space_group": "I4/mmm (139)", "shape": "a free-standing (112) film", "atoms_in_the_bare_cut's_repeat": "Al24Ti8", "nominal_thickness_nm_at_r²SCAN's_lattice": 1.83, "series": ["The (112) films of Al3Ti (D022)", "Conductors' bare films of about 1.8 nm in thickness"], "about": "The ballistic conductance counts the channels that are open along the current, with the atoms at rest. It's the most that this perfect periodic structure could pass, with ideal contacts, and isn't a resistivity: a real line conducts far less once it's longer than a mean free path, and roughness can scatter its surface's states most.", "method": "Plane-wave PAW DFT in VASP, in r²SCAN, PBEsol and RPBE, at 450 eV, with the datasets Al and Ti_pv, about 15 Å of vacuum and no dipole correction. The structure is r²SCAN's, and in PBEsol and RPBE it's scaled evenly to that method's own bulk volume, without being relaxed again. The self-consistent run, which gives the work function, has a Gaussian smearing of 0.06 eV, and k-points that span 60 Å or more. In its fixed potential we took the bands and their slopes at 81 k-points in r²SCAN. Our own script then continued each level linearly across its cell of that mesh, found the chemical potential at 300 K, and averaged the number of open channels over the electrons' energies. The bulk's values are calculated likewise, along the same direction. The nominal thickness is that of a layer that holds the conductor's atoms at the bulk's mean volume for an atom. The excess energy is at 0 K, over as much of the bulk crystal as its atoms make. 1 fΩ m² is 10⁻¹⁵ Ω m², and one quantum is 77.5 µS.", "structure_found_by": "It's a flat cut through the crystal. It keeps r²SCAN's bulk lattice along its plane, in the shortest repeat. PBEsol relaxed all its atoms, both as cut and from a shaken start with no symmetry. The shaken one ended no lower, to within 9 meV, so r²SCAN then relaxed the other. Longer repeats and other packings weren't searched, so it needn't be the lowest form, and a real film might reconstruct or break up. r²SCAN's relaxation has 0.1 eV of smearing, and k-points that span 40 Å or more. With those it also tried a start with parallel moments and one with mixed signs. The cell is 0.008 eV lower with moments, so it was relaxed again with them, and the other methods start from those. Each method's final run also started from larger moments, whose state is taken, with no further relaxation, if it's over 3 meV lower. Another magnetic order may be lower still.", "tests": "Our sums gave free electrons' exact conductance within 1% in one, two and three dimensions, but they can miscount at a node or a small gap, usually upwards, unless the mesh there is very fine. Several metals' bulk conductances are within about 1% of those that a second code, our DFT code, gave by another method, and CoSi's and CuAl2's within 3%. A finer mesh moved most tested bulks' by at most about 1%. In seven films, of Cu, Ru, Mo, NiAl, MoP, CoSi and NbAs, a cutoff of 600 eV, 5 Å more vacuum, denser k-points or a finer mesh for the bands moved r²SCAN's conductance by at most 1.1%, its excess energy by 0.4% and its work function by 0.03 eV (0.7%). ", "lab_check": "The conductance hasn't been checked against measurements. The work functions missed our check, on 24 clean faces of ten elements, in films of 1.5 nm or more, against Derry, Kern and Worth's recommended values (as arXiv:1902.07811 quotes them). On average r²SCAN's were 0.28 eV (5.9%) off, PBEsol's 0.20 eV (4.2%) and RPBE's 0.41 eV (8.7%), mostly too low, where our mark was 5%. Their changes between faces were 38 to 43% off, against a mark of 35%, though about 89% had the right sign.", "doubts": ["Some of these results are doubtful; see the notes after them."], "results": {"r²SCAN": {"ballistic_conductance_along": {"[11-1]": {"in_quanta_of_2e2_over_h_per_nm_of_width": 8.27, "per_area_of_the_cross_section_per_fOhm_m2": 0.351, "the_bulk's_per_fOhm_m2": 0.516, "over_the_bulk's": 0.68, "quanta_with_the_chemical_potential_shifted_by_eV": {"-0.2": 9.32, "-0.1": 8.75, "+0.1": 8.48, "+0.2": 7.42}, "percent_in_the_up_spin": 52, "conductivity_over_the_bulk's_if_all_states_had_one_lifetime": 0.432}, "[1-10]": {"in_quanta_of_2e2_over_h_per_nm_of_width": 7.21, "per_area_of_the_cross_section_per_fOhm_m2": 0.306, "the_bulk's_per_fOhm_m2": 0.494, "over_the_bulk's": 0.619, "quanta_with_the_chemical_potential_shifted_by_eV": {"-0.2": 7.61, "-0.1": 7.89, "+0.1": 6.75, "+0.2": 6.32}, "percent_in_the_up_spin": 49, "conductivity_over_the_bulk's_if_all_states_had_one_lifetime": 0.351}}, "density_of_states_at_the_chemical_potential_per_eV_and_atom_of_the_conductor": 0.435, "the_bulk's_density_of_states": 0.395, "work_function_eV": 4.17, "excess_energy_eV_per_atom": 0.173, "excess_energy_per_nominal_surface_J_m2": 1.62, "moments_in_the_atoms'_spheres_muB": {"least": -0.03, "most": 0.5, "sum": 0.88}}, "PBEsol": {"lengths_scaled_by": 0.999, "ballistic_conductance_along": {"[11-1]": {"in_quanta_of_2e2_over_h_per_nm_of_width": 8.67, "per_area_of_the_cross_section_per_fOhm_m2": 0.368, "the_bulk's_per_fOhm_m2": 0.514, "over_the_bulk's": 0.715, "quanta_with_the_chemical_potential_shifted_by_eV": {"-0.2": 10.7, "-0.1": 8.92, "+0.1": 8.79, "+0.2": 8.21}, "conductivity_over_the_bulk's_if_all_states_had_one_lifetime": 0.443}, "[1-10]": {"in_quanta_of_2e2_over_h_per_nm_of_width": 7.65, "per_area_of_the_cross_section_per_fOhm_m2": 0.325, "the_bulk's_per_fOhm_m2": 0.49, "over_the_bulk's": 0.663, "quanta_with_the_chemical_potential_shifted_by_eV": {"-0.2": 8.93, "-0.1": 7.64, "+0.1": 7.09, "+0.2": 6.57}, "conductivity_over_the_bulk's_if_all_states_had_one_lifetime": 0.393}}, "density_of_states_at_the_chemical_potential_per_eV_and_atom_of_the_conductor": 0.518, "the_bulk's_density_of_states": 0.424, "work_function_eV": 4.18, "excess_energy_eV_per_atom": 0.179, "excess_energy_per_nominal_surface_J_m2": 1.68, "moments_in_the_atoms'_spheres_muB": "none"}, "RPBE": {"lengths_scaled_by": 1.0133, "ballistic_conductance_along": {"[11-1]": {"in_quanta_of_2e2_over_h_per_nm_of_width": 8.61, "per_area_of_the_cross_section_per_fOhm_m2": 0.36, "the_bulk's_per_fOhm_m2": 0.503, "over_the_bulk's": 0.716, "quanta_with_the_chemical_potential_shifted_by_eV": {"-0.2": 10.8, "-0.1": 8.93, "+0.1": 8.57, "+0.2": 8.13}, "conductivity_over_the_bulk's_if_all_states_had_one_lifetime": 0.441}, "[1-10]": {"in_quanta_of_2e2_over_h_per_nm_of_width": 7.59, "per_area_of_the_cross_section_per_fOhm_m2": 0.317, "the_bulk's_per_fOhm_m2": 0.479, "over_the_bulk's": 0.663, "quanta_with_the_chemical_potential_shifted_by_eV": {"-0.2": 9.11, "-0.1": 7.82, "+0.1": 6.87, "+0.2": 6.38}, "conductivity_over_the_bulk's_if_all_states_had_one_lifetime": 0.396}}, "density_of_states_at_the_chemical_potential_per_eV_and_atom_of_the_conductor": 0.53, "the_bulk's_density_of_states": 0.438, "work_function_eV": 4.01, "excess_energy_eV_per_atom": 0.152, "excess_energy_per_nominal_surface_J_m2": 1.38, "moments_in_the_atoms'_spheres_muB": "none"}}, "agreement_on_the_conductance_per_area": {"[11-1]": {"range_across_methods_as_percent_of_their_mean": 5, "it_is": "below the bulk's in every method"}, "[1-10]": {"range_across_methods_as_percent_of_their_mean": 6, "it_is": "below the bulk's in every method"}}, "inside_the_film": {"about": "In r²SCAN. The shares of the conductance along [11-1] weigh each state by its projections on the atoms' spheres, which favour d orbitals.", "layers": 8, "spacings_of_the_top_layers_in_the_bulk_and_here_A": [[2.285, 2.28], [2.285, 2.294], [2.285, 2.283]], "percent_of_the_conductance_by_layer_from_the_top": [["Al3Ti", 16.6], ["Al3Ti", 11.4], ["Al3Ti", 10.7], ["Al3Ti", 11.4], ["Al3Ti", 11.4], ["Al3Ti", 10.7], ["Al3Ti", 11.4], ["Al3Ti", 16.5]]}, "structure_in_r²SCAN": {"repeat_A": [[5.0601, 0.0, 0.0], [0.0, 5.4056, 0.0]], "currents'_directions": {"[11-1]": [1.0, 0.0, 0.0], "[1-10]": [0.0, 1.0, 0.0]}, "atoms_A": [["Al", 2.529, 4.012, 7.509], ["Al", 2.529, 1.394, 7.509], ["Al", -0.131, 0.0, 7.409], ["Ti", 0.041, 2.703, 7.577], ["Al", 3.997, 1.357, 9.781], ["Al", 3.997, 4.048, 9.781], ["Al", 1.486, 2.703, 9.825], ["Ti", 1.452, 0.0, 9.738], ["Al", 0.375, 4.052, 12.072], ["Al", 0.375, 1.353, 12.072], ["Al", 2.899, 0.0, 12.059], ["Ti", 2.91, 2.703, 12.096], ["Al", 1.816, 1.353, 14.359], ["Al", 1.816, 4.053, 14.359], ["Al", 4.348, 2.703, 14.369], ["Ti", 4.344, 0.0, 14.343], ["Al", 3.259, 4.055, 16.641], ["Al", 3.259, 1.35, 16.641], ["Al", 0.727, 0.0, 16.631], ["Ti", 0.731, 2.703, 16.657], ["Al", 4.7, 1.35, 18.928], ["Al", 4.7, 4.056, 18.928], ["Al", 2.176, 2.703, 18.941], ["Ti", 2.165, 0.0, 18.904], ["Al", 1.078, 4.06, 21.219], ["Al", 1.078, 1.346, 21.219], ["Al", 3.589, 0.0, 21.175], ["Ti", 3.623, 2.703, 21.262], ["Al", 2.546, 1.309, 23.491], ["Al", 2.546, 4.096, 23.491], ["Al", 0.146, 2.703, 23.591], ["Ti", -0.026, 0.0, 23.423]], "their_moments_muB": [0.0, 0.0, 0.0, 0.5, 0.0, 0.0, 0.0, -0.02, 0.0, 0.0, 0.0, -0.04, 0.0, 0.0, 0.0, -0.01, 0.0, 0.0, 0.0, -0.01, 0.0, 0.0, 0.0, -0.04, 0.0, 0.0, 0.0, -0.02, 0.0, 0.0, 0.0, 0.5]}, "notes_on_the_results": {"doubts": ["It has moments in r²SCAN, unlike the bulk in these runs. r²SCAN tends to overestimate a metal's moments, so they may be too large or spurious.", "The methods differ by over half on the largest moment, which is part of their spread."]}, "run_times": ["r²SCAN relaxation of a bulk crystal, in VASP, 2 runs (4 atoms): 65 to 144 s each on 16 vCPUs (AMD EPYC).", "r²SCAN bands of a bulk crystal, in VASP (4 atoms): 1,360 s on 32 vCPUs (Intel Xeon).", "PBEsol relaxation of a bulk crystal, in VASP, 2 runs (4 atoms): 24 to 29 s each on 16 vCPUs (AMD EPYC, Intel Xeon).", "PBEsol bands of a bulk crystal, in VASP (4 atoms): 480 s on 32 vCPUs (AMD EPYC).", "RPBE relaxation of a bulk crystal, in VASP, 2 runs (4 atoms): 26 to 50 s each on 16 vCPUs (AMD EPYC).", "RPBE bands of a bulk crystal, in VASP (4 atoms): 1,020 s on 32 vCPUs (AMD EPYC).", "PBEsol relaxation of a film, in VASP, 2 runs (32 atoms): 394 to 656 s each on 32 vCPUs (AMD EPYC).", "r²SCAN relaxation of a film, in VASP, 2 runs (32 atoms): 1,218 to 2,191 s each on 32 vCPUs (AMD EPYC).", "r²SCAN single point of a film, in VASP, 3 runs (32 atoms): 1,150 to 1,861 s each on 32 vCPUs (AMD EPYC).", "r²SCAN bands of a film, in VASP (32 atoms): 6,221 s on 32 vCPUs (AMD EPYC).", "r²SCAN single point of a bulk crystal, in VASP (4 atoms): 827 s on 16 vCPUs (AMD EPYC).", "PBEsol bands of a film, in VASP (32 atoms): 2,468 s on 32 vCPUs (Intel Xeon).", "PBEsol single point of a film, in VASP (32 atoms): 871 s on 32 vCPUs (Intel Xeon).", "PBEsol single point of a bulk crystal, in VASP (4 atoms): 248 s on 16 vCPUs (AMD EPYC).", "RPBE bands of a film, in VASP (32 atoms): 3,039 s on 32 vCPUs (AMD EPYC).", "RPBE single point of a film, in VASP (32 atoms): 1,365 s on 32 vCPUs (AMD EPYC).", "RPBE single point of a bulk crystal, in VASP (4 atoms): 174 s on 16 vCPUs (AMD EPYC)."]}